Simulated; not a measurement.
{"formula": "ZnScAlS4", "space_group": "Imma", "property": "elastic stiffness", "method": {"name": "r²SCAN, from the stresses under strains of about 1% with the atoms relaxed, at 0 K", "program": "dft", "known_error": "In our tests of r²SCAN on semiconductors and insulators without moments, the bulk modulus was typically 6% from the measured one (167 crystals), and the shear modulus 4%, mostly too high (57)."}, "notes": ["The constants are the independent ones, in Voigt's notation, with x along a and y in the plane of a and b.", "The first three moduli are a polycrystal's, as Hill's means of Reuss's and Voigt's bounds, and they give the sound speeds and the Debye temperature. The hydrostatic bulk modulus is a single crystal's, in the limit of zero pressure. The minimum conductivity is Cahill's estimate of what vibrations alone would carry in the same solid fully disordered, at high temperature, and isn't the crystal's.", "An elastically stable crystal can still have unstable vibrations.", "The remaining notes are on the crystal's structure and ground state.", "The gap in r²SCAN is typically 20 to 30% too narrow, by our tests."], "values": {"bulk_modulus_GPa": 86.4, "shear_modulus_GPa": 40.5, "young_modulus_GPa": 105, "poisson_ratio": 0.3, "elastically_stable": true, "elastic_constants_GPa": {"C11": 149, "C12": 39.2, "C13": 65.9, "C22": 154, "C23": 71.0, "C33": 123, "C44": 55.6, "C55": 49.7, "C66": 25.9}, "density_g_per_cm3": 3.26, "hydrostatic_bulk_modulus_GPa": 86.4, "bulk_modulus_bounds_GPa": [86.4, 86.4], "shear_modulus_bounds_GPa": [38.0, 42.9], "universal_anisotropy_index": 0.64, "bulk_over_shear_modulus": 2.14, "young_moduli_along_x_y_z_GPa": [114, 113, 73.7], "linear_compressibilities_along_x_y_z_per_TPa": [4.04, 3.7, 3.83], "longitudinal_sound_speed_km_per_s": 6.57, "transverse_sound_speed_km_per_s": 3.53, "mean_sound_speed_km_per_s": 3.94, "debye_temperature_K": 437, "minimum_lattice_thermal_conductivity_W_per_m_K": 1.1}, "structure": {"cell": {"a": 7.251, "b": 7.246, "c": 10.311}, "sites": [["Zn", "4e", 0, 0.25, 0.6263], ["Sc", "4c", 0.25, 0.25, 0.25], ["Al", "4a", 0, 0, 0], ["S", "8h", 0, 0.0051, 0.2365], ["S", "8i", 0.2276, 0.25, 0.0012]], "relaxed_in": "r²SCAN", "starting_structure": "a calculated one from the Alexandria database"}, "ground_state": {"method": "r²SCAN", "program": "dft", "energy_above_hull_meV_per_atom": 38, "magnetic_order": "none"}, "run_times": {"this_property": ["r²SCAN relaxation in a fixed cell for the elastic constants, 7 runs (14 atoms, 72 k-points): from 8 s (3 steps) to 16 s (4 steps) on 16 vCPUs (AMD EPYC), summing to 88 s."]}}